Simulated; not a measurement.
{"formula": "AgCuO2", "space_group": "C2/m", "property": "point defect", "of": {"defect": "N on O's site"}, "method": {"name": "HSE06 supercell at one k-point, with the atoms held where r²SCAN left them after a search in PBEsol, and corrected for its size", "program": "VASP 6.6.1, with our DFT code for the band gap and the permittivities, and pydefect 0.10.1 for the correction", "known_error": "Only two deep acceptors' levels were checked, which were 0.06 and 0.13 eV deeper than measured; those tests had no host whose gap r²SCAN closes."}, "notes": ["Charges from +1 to −3 were calculated, in a supercell of 80 atoms whose images lie 10.2 Å apart. There, at one mean-value k-point, away from Γ, VASP relaxed 16 defect structures with PBEsol, and then, with r²SCAN, the best at each charge that the defect held. A relaxation stops, often at its first step in the second functional, once it is predicted to gain under 4 meV more in the first or 8 meV in the second, and that gain is counted. One that runs out of steps may have up to 50 meV left. The size correction (after Kumagai and Oba) uses a static permittivity of 6 to 22 by axis, from our DFT code's perturbation theory with r²SCAN. That functional gives this crystal next to no gap, so the permittivity is a rough one, from a coarse k-mesh that avoids the points of high symmetry, and with the response to a field in HSE06.", "Only the nearest neighbours are listed, so longer bonds may be left out.", "The remaining notes are on the crystal's structure and ground state.", "A real form can lie above another if it is made at high pressure or temperature. DFT can also misrank two forms, as r²SCAN puts rutile above anatase, and hcp Co above bcc.", "r²SCAN binds monovalent Cu in oxides too weakly against divalent Cu and the metal, by about 0.1 eV for each Cu atom in our test against measurement. So it makes Cu₂O unstable against CuO and Cu, though the real one is stable."], "caution": "Some of these results are doubtful; see the notes after them.", "structure": {"cell": {"a": 6.18, "b": 2.781, "c": 5.909, "beta": 108.84}, "sites": [["Ag", "2a", 0, 0, 0], ["Cu", "2d", 0, 0.5, 0.5], ["O", "4i", 0.1324, 0, 0.7047]], "relaxed_in": "r²SCAN", "starting_structure": "a measured one from the Crystallography Open Database"}, "values": {"host_band_gap_eV": 0.89, "stable_charges": [1, 0, -1], "transition_levels": [{"charges": "+1/0", "above_valence_band_eV": 0.06, "below_conduction_band_eV": 0.82}, {"charges": "0/-1", "above_valence_band_eV": 0.26, "below_conduction_band_eV": 0.63}]}, "ground_state": {"method": "r²SCAN", "program": "our DFT code", "energy_above_hull_meV_per_atom": 28, "magnetic_order": "none"}, "notes_on_the_results": {"notes": ["VASP then ran HSE06 on three of the defect's structures and on the perfect cell, with the atoms held. Those are the states that were stable in r²SCAN or might become so, and the hybrid hasn't tested any other charge. The valence-band top is the perfect cell's highest level, moved by r²SCAN's step from its k-point to the true top, and the gap of 0.9 eV is HSE06's by our DFT code.", "As the Fermi level rises through the gap, the defect's charge goes from +1 to 0, then −1. (+1/0) lies 0.06 eV above the valence-band top and 0.82 eV below the conduction-band bottom. (0/−1) lies 0.26 eV above the valence-band top and 0.63 eV below the conduction-band bottom.", "Counting from the valence-band top, the study from r²SCAN's energies, in the same gap, has (+1/−1) at 0.11 eV.", "At a charge of −1, it has 2 Cu at 1.86 Å and 1 Ag at 2.10 Å, where O had 2 Cu at 1.85 Å and 1 Ag at 2.15 Å. At a charge of 0, with one unpaired electron and 60% of the atoms' spin on two Cu, it has 1 O at 1.45 Å and 2 Cu at 1.87 Å, where O had 2 Cu at 1.85 Å and 1 Ag at 2.15 Å (of which 1 Ag is now 2.37 Å away), and lies 0.6 Å off the site. At a charge of +1, it has 1 O at 1.44 Å and 2 Cu at 1.87 Å, where O had 2 Cu at 1.85 Å and 1 Ag at 2.15 Å (of which 1 Ag is now 2.39 Å away), and lies 0.5 Å off the site.", "At a charge of +1, HSE06 leaves a force of 1.4 eV/Å, net of any in the perfect cell, on an atom, so that state might gain up to some tenths of an eV by relaxing.", "The charge 0 is stable by only 0.10 eV, which is within this method's error, so it may not be stable at all. The level (+1/0) lies so near the valence-band top that the charge +1 may not be stable.", "In r²SCAN the crystal's bands meet or nearly do, so its step to the valence-band top is rough.", "The remaining notes are on the crystal's structure and ground state.", "The crystal lies 28 meV per atom above another structure of this formula, in space group P6_3/mmc.", "The ground state's bands, in r²SCAN, touch or overlap only slightly, and that functional can close a real gap."]}, "run_times": {"this_property": ["Our DFT code, r²SCAN single point (4 atoms, 192 k-points): 5 s on 4 vCPUs (AMD EPYC).", "Our DFT code, r²SCAN single point (4 atoms, 4,608 k-points): 12 s on 16 vCPUs (AMD EPYC).", "Our DFT code, HSE06 single point with band energies (4 atoms, 300 k-points, bands at 6 k-points): 68 s on 16 vCPUs (AMD EPYC).", "Our DFT code, HSE06 single point (4 atoms, 300 k-points): 33 s on 16 vCPUs (AMD EPYC).", "Our DFT code, r²SCAN single point with band energies (4 atoms, 432 k-points, bands at 4 k-points): 7 s on 4 vCPUs (AMD EPYC).", "Our DFT code, r²SCAN DFPT permittivity and Born charges with their ground state, stopped by an error (4 atoms, 192 k-points): 45 s on 16 vCPUs (AMD EPYC).", "Our DFT code, HSE06 DFPT permittivity and Born charges with their ground state (4 atoms, 192 k-points): 8.1 min on 16 vCPUs (AMD EPYC).", "Our DFT code, r²SCAN DFPT Γ-point phonons with their ground state (4 atoms, 192 k-points): 5.2 min on 4 vCPUs (AMD EPYC).", "pydefect, finite-size charge corrections, 17 runs: 2 to 5 s each on 4 vCPUs (Intel Xeon), summing to 48 s.", "Its runs, timed or not, include those on the perfect crystal, and the semilocal search for the defect's structures."]}}